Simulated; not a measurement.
{"formula": "Zr5Cd3", "space_group": "P4/mmm", "property": "orbital make-up of the electronic states", "method": {"name": "r²SCAN, with Löwdin's projections of the states", "program": "our DFT code", "known_error": "In our tests on 61 crystals, our DFT code and VASP agreed within 0.05 eV on a centre and 1 point on a share nine times in ten, but another choice of orbitals often changes a share by 10 to 60% of itself, and typically moves a centre by 0.1 eV, or by 0.3 for an early metal's d and 0.7 for a metal's p."}, "notes": ["Our DFT code projects the states on free atoms' orbitals, made orthogonal by Löwdin's method, and our own script averages over energy, so counts and shares are approximate.", "A shell's centre is the mean energy of the middle 80% of its filled states, over all its element's atoms, and its marks are the means around their 10% and 90% points. Its count includes its share of the bonds, so a formally empty shell has one too.", "In our tests against measurement (in arXiv:1505.05245 and arXiv:2007.11150), r²SCAN put the d states of Zn and Cd 1.6 to 3.2 eV too high.", "Energies are from the Fermi level, and states are counted down to −17 eV. A shell may have gaps between its marks, so its centre is a mean and needn't be a level. Weight in a distant band can pull a mark far out, and the centre too.", "Densities of states are of both spins, and are converged to about 5%, except beside narrow peaks and in dips. Those at the Fermi level are averaged over about 0.1 eV, so beside a steep edge they take in its tail.", "The rest of the states lies in shells that aren't named, such as most elements' outer s, or in no orbital, as between the atoms. Most metals' empty p shells aren't projected on, so their neighbours' counts and shares take in part of that weight."], "caution": "The crystal's structure or ground state is in some doubt; see the notes after the results.", "structure": {"cell": {"a": 3.128, "c": 18.074}, "sites": [["Zr", "1a", 0, 0, 0], ["Zr", "2g", 0, 0, 0.248], ["Zr", "2h", 0.5, 0.5, 0.3728], ["Cd", "1b", 0, 0, 0.5], ["Cd", "2h", 0.5, 0.5, 0.1214]], "relaxed_in": "r²SCAN", "starting_structure": "a calculated one from the Alexandria database"}, "values": {"filled_shells": {"Zr 4d": {"electrons_per_atom": 3.3, "centre_eV": -1.43, "lower_mark_eV": -3.3, "upper_mark_eV": -0.3}, "Cd 4d": {"electrons_per_atom": 9.9, "centre_eV": -8.93, "lower_mark_eV": -9.3, "upper_mark_eV": -8.6}}, "states_at_the_fermi_level_per_eV_per_atom": 0.8, "mean_states_per_eV_per_atom_in_ranges_from_the_fermi_level": {"−1.5 to 0 eV": 0.95, "−0.3 to 0 eV": 0.8, "0 to 0.3 eV": 0.73, "0 to 1.5 eV": 0.75}, "shares_at_the_fermi_level_percent": {"Zr 4d": 82, "Cd 4d": 1, "the rest": 17}, "states_at_the_fermi_level_per_eV_per_atom_of_its_element": {"Zr 4d": 1.06, "Cd 4d": 0.011}}, "ground_state": {"method": "r²SCAN", "program": "our DFT code", "energy_above_hull_meV_per_atom": 0, "magnetic_order": "ferromagnetic", "kind_of_order_is_decided_in_this_method": false}, "notes_on_the_results": {"notes": ["Within 1.5 eV of the Fermi level the density of states, per eV and atom and averaged over about 0.1 eV, is highest (1.16) at −0.75 eV. It stays above half of that from −2.28 to +1.18 eV, which reaches beyond those 1.5 eV. Within 1.5 eV of the Fermi level it is lowest (0.49) at +1.30 eV.", "The remaining notes are on the crystal's structure and ground state.", "The magnetic order is undecided, since the lowest states are too close to rank with confidence. DFT often gives a metal weak moments that the real one lacks, so this one's may not be real."]}, "run_times": {"this_property": ["Our DFT code, r²SCAN single point with density of states, 2 runs (8 atoms, 1,764-point k-mesh for the density of states, spin-polarised): 33 s (867 k-points) and 62 s (363 k-points) on 16 vCPUs (AMD EPYC)."]}}